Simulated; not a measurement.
{"formula": "Na3Pb2TaSe6", "space_group": "C2/m", "property": "relaxed structure and formation energy", "method": {"name": "r²SCAN+rVV10", "program": "dft"}, "notes": ["A learned potential took the relaxation's first steps, and DFT finished it. No distortion of lower symmetry was looked for, except any that an order of spins or orbitals brings, so the crystal may be unstable against one.", "The values with spin–orbit coupling rest on a further run, with no atom moved. All the others leave it out. In our tests on four compounds of Pb, formation energies lay 0.12 eV per atom below measured enthalpies on average without the coupling, and 0.03 below with it.", "The hull is built from a list of measured and predicted phases of these elements, in the same method. Most of those were relaxed by a learned potential and then loosely by DFT, which in a few left the potential's cell as it was.", "In our tests the cohesive energies of 22 transition metals missed by 0.4 eV per atom on average, and a compound carries its elements' errors in proportion.", "Without spin–orbit coupling, which lowers free atoms of Tl, Pb, Bi and Po, the cohesive energy is too high.", "A label such as Na1 counts that element's sites, in the structure's order.", "The formation energy is relative to bcc Na, fcc Pb, bcc Ta and trigonal Se.", "Our list of phases has no other structure of this formula, so none was compared.", "With spin–orbit coupling a gap in r²SCAN+rVV10 is usually too narrow, so it needn't be nearer the real one than the gap without."], "caution": "Some of these results are doubtful; see the notes after them.", "structure": {"cell": {"a": 7.258, "b": 12.555, "c": 7.1, "beta": 110.38}, "sites": [["Na", "2a", 0, 0, 0], ["Na", "4g", 0, 0.3239, 0], ["Pb", "4h", 0, 0.1649, 0.5], ["Ta", "2d", 0, 0.5, 0.5], ["Se", "4i", 0.2877, 0, 0.7287], ["Se", "8j", 0.2237, 0.3532, 0.731]], "relaxed_in": "r²SCAN+rVV10", "before_relaxation": {"source": "a calculated one from the Alexandria database", "space_group": "C2/m", "cell": {"a": 7.343, "b": 12.718, "c": 7.243, "beta": 110.26}, "sites": [["Na", "2a", 0, 0, 0], ["Na", "4g", 0, 0.3266, 0], ["Pb", "4h", 0, 0.1655, 0.5], ["Ta", "2d", 0, 0.5, 0.5], ["Se", "4i", 0.2869, 0, 0.7242], ["Se", "8j", 0.2221, 0.3539, 0.7276]]}}, "values": {"formation_energy_eV_per_atom": -0.99, "energy_above_hull_meV_per_atom": 8, "cohesive_energy_eV_per_atom": 3.84, "band_gap_eV": 0.89, "gap_is_direct": false, "least_direct_gap_eV": 0.92, "density_g_per_cm3": 6.23, "volume_Å3_per_atom": 25.27, "magnetic_order": "none", "formation_energy_with_spin_orbit_eV_per_atom": -0.953, "band_gap_with_spin_orbit_eV": 0.79, "least_direct_gap_with_spin_orbit_eV": 0.82, "dimensions_of_bonding": 3, "is_polar": false, "nearest_neighbours_Å": {"Ta–Se": 2.6, "Na–Se": 2.9, "Pb–Se": 2.99}, "neighbours": {"Na1": "6 Se (4 at 2.90 and 2 at 3.30 Å) [NaSe₆ octahedron, uneven bonds, angles 79 to 101°]", "Na2": "6 Se (2 at 2.93, 2 at 2.98 and 2 at 3.15 Å) [NaSe₆ octahedron, angles 76 to 96°]", "Pb": "6 Se (2 at 2.99 and 4 at 3.01 Å) [PbSe₆ octahedron, angles 76 to 97°]", "Ta": "6 Se (2 at 2.60 and 4 at 2.62 Å) [TaSe₆ octahedron]", "Se1": "1 Ta at 2.60 Å, 3 Na (2 at 2.98 and 1 at 3.30 Å) and 2 Pb at 2.99 Å", "Se2": "1 Ta at 2.62 Å, 3 Na (1 at 2.90, 1 at 2.93 and 1 at 3.15 Å) and 2 Pb at 3.01 Å"}, "lowest_mixture_of_other_formulas": [{"formula": "Na3TaSe4", "space_group": "Fdd2", "share_of_atoms": 0.667, "formation_energy_eV_per_atom": -1.162, "structure_is_by_analogy": true}, {"formula": "PbSe", "space_group": "Fm-3m", "share_of_atoms": 0.333, "formation_energy_eV_per_atom": -0.669, "structure_is_from": "the Materials Project"}], "energy_above_that_mixture_meV_per_atom": 8}, "notes_on_the_results": {"notes": ["Through its 6 Se, each Na shares edges with 6 Na, 4 Pb and 2 Ta, and corners with 4 Pb and 2 Ta. Through its 6 Se, Pb shares edges with 6 Na, 3 Pb and 3 Ta, and corners with 6 Na. Through its 6 Se, Ta shares edges with 6 Na and 6 Pb, and corners with 6 Na.", "No moments survive from a start with parallel spins.", "The band gap is indirect, from the zone-boundary point k = (0, 1, 0) to the zone-boundary point k = (0, 1, 0.5). The least direct gap lies at the zone-boundary point k = (0, 1, 0). Here k is in the reciprocal axes of the conventional cell.", "Spin–orbit coupling narrows the gap in r²SCAN+rVV10 little, if at all. In our tests on such compounds of Pb, Bi or Po, that gap was typically 20 to 30% narrower than HSE06's, which may itself be too wide."], "on_the_method": {"known_error": "On compounds with a large volume per atom in our tests, it missed measured formation enthalpies by 0.06 eV per atom and volumes by 1.7% on average. Its competing phases and elements may have used any of our builds. Put on one zero, their energies agreed within 0.13 meV per atom in nine of ten, but about one magnetic run in fifty ended in another state."}}, "run_times": {"relaxation_and_ground_state": ["The learned potential PET-MAD, first guess at the structure, which DFT may not use (12 atoms): 9 s on 4 vCPUs (Intel Xeon).", "r²SCAN+rVV10 single point, 2 runs (12 atoms, 36 k-points): 15 s and 27 s (spin-polarised) on 4 vCPUs (Intel Xeon).", "r²SCAN+rVV10 single point, 2 runs (12 atoms): 7 s (150 k-points) and 14 s (192 k-points) on 16 vCPUs (Intel Xeon).", "r²SCAN+rVV10 relaxation (12 atoms, 4×4×4 k-mesh, 6 steps): 13 s on 16 vCPUs (Intel Xeon).", "r²SCAN+rVV10 single point with band energies, 2 runs (12 atoms, 100 k-points): 9 s (bands at 28 k-points) and 28 s (bands at 152 k-points) on 16 vCPUs (Intel Xeon).", "r²SCAN+rVV10+SOC single point with band energies, 2 runs (12 atoms, 36 k-points): 8 s (bands at 8 k-points) and 31 s (with a search for the band edges over many further k-points) on 16 vCPUs.", "Together these used 33 vCPU-minutes."]}}